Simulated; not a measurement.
{"formula": "CoZn2", "space_group": "Cmcm", "property": "Bader charges", "method": {"name": "r²SCAN, with Bader's analysis of the density", "program": "our DFT code", "known_error": "In our tests on over 100 crystals, our DFT code's and VASP's mean charges of an element differed by 0.01 e in the median, and by about 0.3 e at most, in perchlorates, where our DFT code's match a calculation with all the electrons."}, "notes": ["A Bader charge is not an oxidation state: in a salt it's usually smaller, and in an alloy it also counts how the atoms share the space.", "Our own script averages the atoms' charges, and gives any maximum of the density on a bond between two like atoms of a non-metal or metalloid to those atoms.", "Electrons between the atoms, as in an electride, count as an atom's unless the density has a maximum there.", "The remaining notes are on the crystal's structure and ground state.", "r²SCAN puts the magnetic metals Cr, Fe and Co too low in energy beside many of their compounds, so one that has been made can seem unstable, most of all where that element is among its competing phases.", "r²SCAN can give a metal moments that are too large, or that the real one lacks, and can choose the wrong order."], "caution": "The crystal's structure or ground state is in some doubt; see the notes after the results.", "structure": {"cell": {"a": 2.556, "b": 13.703, "c": 4.25}, "sites": [["Co", "4c", 0, 0.1149, 0.25], ["Zn", "4c", 0, 0.4479, 0.25], ["Zn", "4c", 0, 0.7798, 0.25]], "relaxed_in": "r²SCAN", "starting_structure": "a calculated one from the Open Quantum Materials Database"}, "values": {"mean_charges_e": {"Co": -0.17, "Zn": 0.08}, "mean_basin_volumes_Å3": {"Co": 12.8, "Zn": 12.2}}, "ground_state": {"method": "r²SCAN", "program": "our DFT code", "energy_above_hull_meV_per_atom": 74, "magnetic_order": "antiferromagnetic"}, "notes_on_the_results": {"notes": ["The remaining notes are on the crystal's structure and ground state.", "In its magnetic order, a distortion shifts atoms by up to 0.03 Å, which is averaged out in the structure that is given."]}, "run_times": {"this_property": ["Our DFT code, r²SCAN single point with Bader charges (12 atoms, 640 k-points, spin-polarised): 45 s on 16 vCPUs (AMD EPYC)."]}}